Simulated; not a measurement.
{"formula": "Cd4Te3Se", "space_group": "P-43m", "property": "spin–orbit splittings at the band edges", "method": {"name": "r²SCAN with spin–orbit coupling", "program": "dft", "known_error": "In our tests on 11 semiconductors with no atom heavier than tellurium, r²SCAN's split-off energies were typically 5% under the measured ones (in Carrier and Wei, arXiv:cond-mat/0403409), while its gaps are usually too narrow, and its spin splittings have had only one test against measurement (Sakano et al., arXiv:1205.3005)."}, "notes": ["The bands, and so the gap, were made self-consistent with spin–orbit coupling, with no atom moved.", "The remaining notes are on the crystal's structure and ground state.", "Without spin–orbit coupling, a narrow gap in r²SCAN+rVV10 of a compound of Sb, Te, Hg or Tl can be too wide as well as too narrow.", "With spin–orbit coupling a gap in r²SCAN+rVV10 is usually too narrow, so it needn't be nearer the real one than the gap without."], "values": {"r²SCAN_gap_without_the_coupling_eV": 1.07, "r²SCAN_gap_with_the_coupling_eV": 0.84, "valence_top_at": "Γ", "conduction_bottom_at": "Γ", "valence_split_off_energy_eV": 0.74, "valence_spin_splitting_meV": 0, "conduction_spin_splitting_meV": 0, "conduction_spin_splitting_coefficient_α_eV_Å": "under 0.05"}, "structure": {"cell": {"a": 6.414}, "sites": [["Cd", "4e", 0.2409, 0.2409, 0.2409], ["Te", "3c", 0, 0.5, 0.5], ["Se", "1a", 0, 0, 0]], "relaxed_in": "r²SCAN+rVV10", "starting_structure": "an ordered model of a disordered alloy, made by putting other elements into a structure from the Materials Project or the Crystallography Open Database and relaxing it with the learned potential PET-OMat"}, "ground_state": {"method": "r²SCAN+rVV10", "program": "dft", "energy_above_hull_meV_per_atom": 11, "magnetic_order": "none"}, "notes_on_the_results": {"notes": ["Without the coupling, the valence edge at Γ is a threefold level. With it, the edge there is fourfold, counting spins, and a twofold level lies 736 meV lower, which is the split-off energy.", "Without the coupling, the conduction edge isn't a threefold level that lies clear of the other bands, so it gets no split-off energy.", "Spins at the valence edge: the band's two branches lie within 1 meV of each other. At Γ the level is fourfold, or nearly, so no one linear coefficient describes it.", "Spins at the conduction edge: the band's two branches lie within 1 meV of each other. Near Γ they have no splitting that is linear in k, or one with a coefficient under 0.05 eV Å."]}, "run_times": {"this_property": ["r²SCAN single point, 2 runs (8 atoms): 7 s (32 k-points) and 11 s (128 k-points) on 4 vCPUs (AMD EPYC).", "r²SCAN single point with band energies, 2 runs (8 atoms, 32 k-points): 4 s (bands at 2 k-points) and 7 s (bands at 19 k-points) on 4 vCPUs (AMD EPYC).", "r²SCAN+SOC single point with band energies (8 atoms, 32 k-points, with a search for the band edges over many further k-points): 29 s on 16 vCPUs (AMD EPYC).", "Together these used 9.7 vCPU-minutes."]}}